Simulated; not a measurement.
{"formula": "BaCuScTeSe2", "space_group": "Cmcm", "property": "lattice thermal conductivity", "of": {"temperature_K": 300}, "method": {"name": "harmonic phonons by finite displacements in r²SCAN+rVV10", "program": "Our DFT code for the forces and phonopy 4.13 for the interpolation, with our own scripts for the force constants and sums", "known_error": "In our tests of r²SCAN, 11 of 136 crystals with a measured structure had an imaginary mode, and in 7 crystals whose lowest mode was at 20i to 73i cm⁻¹, VASP's lay within 9 cm⁻¹ of it."}, "notes": ["Wavevectors q are in the reciprocal axes of the conventional cell. After ≡ comes the shortest equivalent one.", "The values leave out spin–orbit coupling.", "The remaining notes are on the crystal's structure and ground state.", "r²SCAN+rVV10 puts Cu's and Ag's filled d levels too high, so such a compound's gap is typically 0.6 to 1.1 eV too narrow, and can close."], "structure": {"cell": {"a": 4.112, "b": 14.274, "c": 10.663}, "sites": [["Ba", "4c", 0, 0.2315, 0.25], ["Cu", "4c", 0, 0.5319, 0.25], ["Sc", "4a", 0, 0, 0], ["Te", "4c", 0, 0.9221, 0.25], ["Se", "8f", 0, 0.3766, 0.5576]], "relaxed_in": "r²SCAN+rVV10", "starting_structure": "a calculated one from the Open Quantum Materials Database"}, "values": {"conductivity_W_per_m_K": null}, "ground_state": {"method": "r²SCAN+rVV10", "program": "our DFT code", "energy_above_hull_meV_per_atom": 40, "magnetic_order": "none"}, "notes_on_the_results": {"notes": ["No conductivity was calculated, since the Boltzmann equation needs every phonon to be real.", "There are imaginary modes at 2 of the 6 wavevectors that were calculated. The lowest calculated mode is 24i cm⁻¹ at the zone-boundary point q = (1, 0, 0) ≡ (0, 1, 0). It has 30% of its kinetic energy on Ba, 26% on Te, 26% on Se and 11% on Sc, and moves the atoms mostly along c. So the crystal would probably distort at 0 K, unless zero-point motion prevents it. Heat can make such a structure stable, which harmonic phonons can't show."]}, "run_times": {"this_property": ["Our DFT code, r²SCAN+rVV10 single point, 55 runs: from 16 s (12 atoms, 192 k-points) to 72 s (24 atoms, 96 k-points) on 16 vCPUs (AMD EPYC), summing to 47 min.", "Our DFT code, r²SCAN DFPT permittivity and Born charges with their ground state (12 atoms, 144 k-points, further k-points of its own for the field's response): 88 s on 16 vCPUs (AMD EPYC).", "phonopy, phonon spectrum and thermal properties from given force constants (12 atoms): 3 s on 4 vCPUs (AMD EPYC).", "phonopy, phonon density of states from given force constants (12 atoms): 2 s on 4 vCPUs (AMD EPYC).", "Together these used 13 vCPU-hours."]}}